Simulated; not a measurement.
{"formula": "RbKRuBr6", "space_group": "C2", "property": "refractive index and optical absorption", "method": {"name": "r²SCAN+rVV10 by independent particles, moved to HSE06's gap, without excitons, local fields, phonons or spin–orbit coupling", "program": "dft", "known_error": "We have no test on magnets, and in our tests on 54 other crystals with direct gaps over 1.2 eV, it missed the refractive index measured below the gap by 3% on average."}, "notes": ["The onsets share the error of HSE06's gap. In our one test on a magnet of a 4d or 5d metal HSE06's gap was about 2 eV wider than the measured one, and in 44 magnetic insulators of 3d metals it missed by 0.7 eV on average.", "The remaining notes are on the crystal's structure and ground state.", "Without a U, the gap in r²SCAN+rVV10 of a compound with moments on an open d shell can be several times too narrow.", "r²SCAN+rVV10 can choose the wrong magnetic order, or give one to a crystal that really has none."], "caution": "Some of these results are doubtful; see the notes after them.", "structure": {"cell": {"a": 8.373, "b": 10.988, "c": 7.317, "beta": 100.94}, "sites": [["Rb", "2a", 0, 0, 0], ["K", "2b", 0, 0.6805, 0.5], ["Ru", "2b", 0, 0.2637, 0.5], ["Br", "4c", 0.1616, 0.2649, 0.2438], ["Br", "4c", 0.179, 0.4224, 0.6737], ["Br", "4c", 0.1828, 0.1055, 0.6713]], "relaxed_in": "r²SCAN+rVV10", "starting_structure": "a calculated one from the Alexandria database"}, "values": {"refractive_index_at_long_wavelengths": 1.97, "electronic_permittivity": 3.87, "refractive_index_at_589_nm": 2.27, "refractive_index_at_589_nm_by_polarisation": {"nearly perpendicular to the ab plane": 2.08, "at 4° from a": 2.31, "along b": 2.41}, "birefringence_at_long_wavelengths": 0.086, "birefringence_at_589_nm": 0.331, "abbe_number": null, "onset_of_direct_absorption_at_1_per_μm_eV": 1.86, "onset_above_band_gap_eV": 0.03, "onset_of_direct_absorption_at_10_per_μm_eV": 2.4, "direct_absorption_at_589_nm_per_μm": 0, "efficiency_of_an_ideal_solar_cell_0.5_μm_thick_by_direct_absorption_percent": 14.6}, "ground_state": {"method": "r²SCAN+rVV10", "program": "dft", "energy_above_hull_meV_per_atom": 112, "magnetic_order": "antiferromagnetic"}, "notes_on_the_results": {"notes": ["Every transition is moved up by 1.27 eV, which makes the least direct gap 1.84 eV, as in HSE06. That is also its band gap, to within 0.02 eV.", "The transition across r²SCAN+rVV10's least direct gap is forbidden or nearly so: its Kane energy 2|p|²/m is under 0.01 eV. No transition at that point up to 3.0 eV higher has a mean Kane energy of 1 eV.", "The polarisations' onsets lie close together: their spread, from where one reaches 1 per μm to where all do, is 0.02 eV.", "Up to 9 eV, the mean ε₂, smoothed by 0.1 eV, has 5 peaks, of which the lowest in energy and the most prominent are 4.5 at 2.5 eV, 3.4 at 4.7 eV, 4.5 at 6.0 eV and 4.1 at 6.5 eV.", "The mean index rises by 0.0172 from 656 to 486 nm, for an Abbe number of 73.8, which doesn't count, since the crystal absorbs at or near those wavelengths.", "Sunlight (AM1.5G) offers 18.8 mA/cm² above the band gap of 1.83 eV, of which a film 500 nm thick on a mirror, with no reflection at its front, absorbs 10.5. With only the radiative loss of a perfect absorber with that gap, a film's efficiency would be 14.6%. That is as uncertain as the absorption near the edge.", "The shift exceeds the gap that it corrects, so the strength of the absorption near the edge is uncertain. Where that absorption is strong, the index is uncertain too, even at long wavelengths. In a magnet one shift for all transitions is crude, and those within an ion's own shell, which colour many such crystals, are missing.", "The remaining notes are on the crystal's structure and ground state.", "The crystal's relaxation began in space group P312 with 9 atoms in the primitive cell, and didn't keep that symmetry.", "The ground state leaves out spin–orbit coupling, which is strong on Ru, and can change or remove the moments, and with them the order and any gap."]}, "run_times": {"this_property": ["HSE06 single point with band energies (18 atoms, 12 k-points, bands at 3 k-points, spin-polarised): 70 s on 32 vCPUs (Intel Xeon).", "r²SCAN+rVV10 single point with independent-particle optics (18 atoms, 75 k-points, 198 bands, k·p interpolation between the k-points, spin-polarised): 3.6 min on 16 vCPUs (Intel Xeon).", "r²SCAN+rVV10 single point with independent-particle optics (18 atoms, 75 k-points, 1 k-point for the optics, 41 empty bands, spin-polarised): 1.9 min on 16 vCPUs (Intel Xeon).", "Together these used 2.1 vCPU-hours."]}}